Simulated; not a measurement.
{"formula": "Sr2LaNbO6", "space_group": "P2_1/c", "property": "Seebeck coefficient against doping and temperature", "of": {"carriers": "electrons"}, "method": {"name": "Boltzmann equation at a constant relaxation time, on r²SCAN's bands with spin–orbit coupling", "program": "The DFT code and BoltzTraP2 26.3.1", "known_error": "In our only tests with gaps over 1 eV in r²SCAN, on three oxides and TiCoSb, whose gaps reach 2.2 eV, it fell short of all 14 measured coefficients, typically by a third. Our checks add no k-points between the lines that a note describes, so a value can occasionally be off by several times what they show, above all where many bands cross near an edge, as in a supercell."}, "notes": ["Each mass is that of one parabolic band with as many electrons and the same conductivity or Seebeck coefficient.", "The values without an axis are for grains of all orientations side by side. In so low a symmetry the axes are the conductivity's principal ones, which are found anew at each doping and temperature.", "While one sign of carrier conducts, the coefficient depends on how the relaxation time changes with energy, and not on its length. The second set of values has scattering in proportion to the density of states, which in doped crystals missed measurements by more, nearly always falling short, and sometimes had the wrong sign.", "Doping only moves the Fermi level in the static crystal's bands, which is crude at 10²¹ per cm³. Phonon drag and polarons are left out, and whether the crystal can be so doped or so heated isn't calculated.", "The remaining notes are on the crystal's structure and ground state.", "In a wide-gap oxide of Ti, V, Nb, Ta, Mo or W, the gap in r²SCAN is typically 0 to 15% below the measured edge of absorption, by our tests."], "caution": "The crystal's structure or ground state is in some doubt; see the notes after the results.", "structure": {"cell": {"a": 5.887, "b": 6.072, "c": 10.249, "beta": 124.71}, "sites": [["Sr", "4e", 0.2609, 0.0475, 0.7475], ["La", "2a", 0, 0, 0], ["Nb", "2d", 0.5, 0, 0.5], ["O", "4e", 0.1738, 0.042, 0.2749], ["O", "4e", 0.2743, 0.6825, 0.0484], ["O", "4e", 0.3832, 0.2281, 0.0606]], "relaxed_in": "r²SCAN", "starting_structure": "a calculated one from the Alexandria database"}, "values": {"net_doping_per_cm3": [1e+18, 1e+19, 1e+20, 1e+21], "seebeck_coefficient_microvolt_per_K": {"300 K": [-509, -315, -156, -96], "600 K": [-674, -478, -294, -148], "900 K": [-753, -555, -361, -182]}, "seebeck_coefficient_with_scattering_by_density_of_states_microvolt_per_K": {"300 K": [-440, -245, -72, -25], "600 K": [-548, -350, -164, -54], "900 K": [-629, -431, -239, -90]}, "seebeck_coefficient_by_axis_microvolt_per_K": {"best conducting": {"300 K": [-506, -312, -150, -93], "600 K": [-666, -469, -285, -146], "900 K": [-749, -551, -357, -182]}, "second": {"300 K": [-509, -314, -153, -99], "600 K": [-669, -472, -288, -150], "900 K": [-751, -553, -359, -183]}, "third": {"300 K": [-516, -323, -172, -96], "600 K": [-693, -496, -311, -148], "900 K": [-761, -563, -367, -181]}}, "conductivity_over_relaxation_time_1e18_per_ohm_m_s": {"300 K": [0.026, 0.26, 2.4, 19], "600 K": [0.021, 0.21, 2.0, 17], "900 K": [0.017, 0.17, 1.7, 15]}, "conductivity_over_relaxation_time_by_axis_1e18_per_ohm_m_s": {"best conducting": {"300 K": [0.033, 0.33, 3.0, 21], "600 K": [0.025, 0.25, 2.4, 20], "900 K": [0.02, 0.2, 2.0, 18]}, "second": {"300 K": [0.026, 0.26, 2.4, 18], "600 K": [0.02, 0.2, 1.9, 17], "900 K": [0.017, 0.17, 1.6, 15]}, "third": {"300 K": [0.019, 0.18, 1.7, 17], "600 K": [0.017, 0.17, 1.7, 16], "900 K": [0.015, 0.15, 1.5, 14]}}, "fermi_level_above_the_conduction_band_bottom_eV": {"300 K": [-0.09, -0.02, 0.06, 0.19], "600 K": [-0.25, -0.13, 0.0, 0.16], "900 K": [-0.45, -0.27, -0.09, 0.12]}, "conductivity_mass_in_electron_masses": {"300 K": [1.1, 1.1, 1.2, 1.5], "600 K": [1.4, 1.4, 1.4, 1.6], "900 K": [1.6, 1.6, 1.6, 1.8]}, "seebeck_mass_in_electron_masses": {"300 K": [1.1, 1.1, 1.4, 3.4], "600 K": [2.0, 2.1, 2.2, 3.0], "900 K": [2.5, 2.5, 2.5, 2.7]}, "highest_power_factor_over_relaxation_time_1e10_W_per_m_K2_s": {"300 K": 17, "600 K": 38, "900 K": 51}, "doping_at_that_power_factor_per_cm3": {"300 K": 1e+21, "600 K": 1e+21, "900 K": 1e+21}, "seebeck_coefficient_at_that_power_factor_microvolt_per_K": {"300 K": -96, "600 K": -148, "900 K": -182}, "with_a_coefficient_of_at_least_100_microvolt_per_K": {"highest_power_factor_over_relaxation_time_1e10_W_per_m_K2_s": {"300 K": 17}, "doping_at_that_power_factor_per_cm3": {"300 K": 9e+20}, "seebeck_coefficient_at_that_power_factor_microvolt_per_K": {"300 K": -101}}, "gap_of_these_bands_eV": 3.73}, "ground_state": {"method": "r²SCAN", "program": "dft", "energy_above_hull_meV_per_atom": 16, "magnetic_order": "none"}, "notes_on_the_results": {"notes": ["The bands have a gap of 3.73 eV, against a gap of 3.73 eV without spin–orbit coupling. r²SCAN puts empty f bands too low and filled ones too high, so these results would be unreliable if the narrow f bands of La lay near a band edge, which this calculation doesn't tell.", "Within 0.3 eV of their bottom, the conduction bands have minima at Γ (one valley), at the zone-boundary point k = (0.5, 0.5, −0.5) (one valley, shared by 2 bands, 0.13 eV higher), at Γ (one valley, 0.16 eV higher) and at the zone-boundary point k = (0, 0, 0.5) (one valley, 0.19 eV higher). Here k is in the reciprocal axes of the conventional cell. Valleys with a barrier of under 15 meV between them count as one. Where two bands cross, the interpolation can make the crossing look like a valley.", "The sums count the calculated bands' states within 1.2 eV of the band edges, with BoltzTraP2's limit on the Fermi function's argument (fd._FD_XMAX) set to 60. For the second set, our script finds the mean squared velocity at each energy in bins of 0.005 meV, on up to eight randomly shifted k-meshes.", "BoltzTraP2 interpolated the bands from 1,088 k-points that symmetry leaves distinct, and misses further points near the edges by about 1 meV. The crystal's lattice planes lie up to 8.4 Å apart, so each k-point near a band edge was put on a line of 16 across the zone, at right angles to those planes. As a check, the sums were repeated with lines of half as many, and with a Fourier series that is smoother from one line to the next, each time with other random shifts. That changes the given tables of Seebeck coefficients and conductivities by 1% or less, with a coefficient's size taken as at least 86 μV/K and at most 500.", "The highest power factor is sought among the dopings of 10¹⁷ to 10²¹ per cm³ that give the coefficient the carriers' own sign, and leave the Fermi level within 0.5 eV of the gap. At 300, 600 and 900 K it is still rising at one of those limits. At 300 K its coefficient is under 100 μV/K in size, so the carriers' own conduction of heat would leave a poor thermoelectric.", "The remaining notes are on the crystal's structure and ground state.", "Learned potentials relaxed some other structures of this formula and put them higher, and DFT didn't calculate them, so one may still be lower."]}, "run_times": {"this_property": ["r²SCAN+SOC single point with band energies, 2 runs (20 atoms, 36 k-points): 51 s (bands at 45 k-points) and 2.5 min (bands at 178 k-points) on 16 vCPUs (Intel Xeon).", "r²SCAN+SOC single point with band energies, 4 runs (20 atoms, 36 k-points): from 2.0 min to 9.8 min (both of those: bands at 228 k-points) on 16 vCPUs (Intel Xeon), summing to 21 min.", "BoltzTraP2, band interpolation and Boltzmann transport, 3 runs (20 atoms, 24 bands): from 30 s (1,088 irreducible k-points) to 38 s (552 irreducible k-points) on 4 vCPUs (AMD EPYC), summing to 1.7 min.", "BoltzTraP2, band interpolation and search for valleys (20 atoms, 24 bands, 183 irreducible k-points): 2 s on 4 vCPUs (Intel Xeon).", "Together these used 6.7 vCPU-hours."]}}